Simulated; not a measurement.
{"formula": "CaSiF6·2H2O", "space_group": "P2_1/c", "property": "elastic stiffness", "method": {"name": "r²SCAN, from the stresses under strains of about 1% with the atoms relaxed, at 0 K", "program": "dft", "known_error": "In our tests of r²SCAN on semiconductors and insulators without moments, the bulk modulus was typically 6% from the measured one (167 crystals), and the shear modulus 4%, mostly too high (57)."}, "notes": ["The constants are the independent ones, in Voigt's notation, with x along a and y in the plane of a and b.", "The first three moduli are a polycrystal's, as Hill's means of Reuss's and Voigt's bounds, and they give the sound speeds and the Debye temperature. The hydrostatic bulk modulus is a single crystal's, in the limit of zero pressure. The minimum conductivity is Cahill's estimate of what vibrations alone would carry in the same solid fully disordered, at high temperature, and isn't the crystal's.", "An elastically stable crystal can still have unstable vibrations.", "The remaining notes are on the crystal's structure and ground state.", "The gap in r²SCAN is typically 20 to 30% too narrow, by our tests."], "values": {"bulk_modulus_GPa": 44.2, "shear_modulus_GPa": 23.0, "young_modulus_GPa": 58.8, "poisson_ratio": 0.28, "elastically_stable": true, "elastic_constants_GPa": {"C11": 70.7, "C12": 25.2, "C13": 26.7, "C22": 83.2, "C23": 35.5, "C33": 72.9, "C44": 30.5, "C55": 23.7, "C66": 17.1, "C15": 1.9, "C25": 2.2, "C35": 4.3, "C46": 2.4}, "density_g_per_cm3": 2.7, "hydrostatic_bulk_modulus_GPa": 43.8, "bulk_modulus_bounds_GPa": [43.8, 44.6], "shear_modulus_bounds_GPa": [22.4, 23.6], "universal_anisotropy_index": 0.27, "bulk_over_shear_modulus": 1.92, "young_moduli_along_x_y_z_GPa": [58.7, 63.5, 53.3], "linear_compressibilities_along_x_y_z_per_TPa": [9.2, 6.09, 7.54], "longitudinal_sound_speed_km_per_s": 5.27, "transverse_sound_speed_km_per_s": 2.92, "mean_sound_speed_km_per_s": 3.25, "debye_temperature_K": 456, "minimum_lattice_thermal_conductivity_W_per_m_K": 1.4}, "structure": {"cell": {"a": 5.68, "b": 9.107, "c": 11.133, "beta": 111.25}, "sites": [["Ca", "4e", 0.2065, 0.1864, 0.0467], ["H", "4e", 0.2322, 0.5978, 0.6762], ["H", "4e", 0.3347, 0.6469, 0.5707], ["H", "4e", 0.3413, 0.6406, 0.9511], ["H", "4e", 0.4721, 0.13, 0.4072], ["Si", "4e", 0.1357, 0.5379, 0.2345], ["O", "4e", 0.2126, 0.5816, 0.5868], ["O", "4e", 0.4754, 0.6931, 0.018], ["F", "4e", 0.0073, 0.6563, 0.3121], ["F", "4e", 0.0274, 0.6408, 0.1001], ["F", "4e", 0.1433, 0.5549, 0.8156], ["F", "4e", 0.2458, 0.0647, 0.8701], ["F", "4e", 0.2629, 0.0835, 0.6604], ["F", "4e", 0.4082, 0.6379, 0.2843]], "relaxed_in": "r²SCAN", "starting_structure": "a calculated one from the Materials Project"}, "ground_state": {"method": "r²SCAN", "program": "dft", "energy_above_hull_meV_per_atom": 0, "magnetic_order": "none"}, "run_times": {"this_property": ["r²SCAN relaxation in a fixed cell for the elastic constants, 9 runs (56 atoms, 40 k-points): from 22 s (3 steps) to 52 s (5 steps) on 16 vCPUs (AMD EPYC), summing to 5.9 min."]}}